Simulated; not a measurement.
{"formula": "In2Se3", "space_group": "P-3m1", "property": "Seebeck coefficient against doping and temperature", "of": {"carriers": "holes"}, "method": {"name": "Boltzmann equation at a constant relaxation time, on r²SCAN's bands with spin–orbit coupling and without rVV10", "program": "The DFT code and BoltzTraP2 26.3.1", "known_error": "In our tests on 18 doped crystals with gaps under 1 eV in r²SCAN, it missed 76 measured coefficients by 24 μV/K in the median, and nine in ten by under 100. Our checks add no k-points between the lines that a note describes, so a value can occasionally be off by several times what they show, above all where many bands cross near an edge, as in a supercell."}, "notes": ["The undoped values hang on the gap, and the coefficient above all on the assumption that electrons and holes have the same relaxation time.", "Each mass is that of one parabolic band with as many holes and the same conductivity or Seebeck coefficient. Those are of the holes alone, and count the undoped crystal's own among them.", "The values without an axis are for grains of all orientations side by side.", "While one sign of carrier conducts, the coefficient depends on how the relaxation time changes with energy, and not on its length. The second set of values has scattering in proportion to the density of states, which in doped crystals missed measurements by more, nearly always falling short, and sometimes had the wrong sign.", "Doping only moves the Fermi level in the static crystal's bands, which is crude at 10²¹ per cm³. Phonon drag and polarons are left out, and whether the crystal can be so doped or so heated isn't calculated.", "The remaining notes are on the crystal's structure and ground state.", "A real form can lie above another if it is made at high pressure or temperature. DFT can also misrank two forms, as r²SCAN puts rutile above anatase, and hcp Co above bcc."], "caution": "Some of these results are doubtful; see the notes after them.", "structure": {"cell": {"a": 3.955, "c": 9.548}, "sites": [["In", "2d", "1/3", "2/3", 0.1947], ["Se", "1a", 0, 0, 0], ["Se", "2d", "1/3", "2/3", 0.6661]], "relaxed_in": "r²SCAN+rVV10", "starting_structure": "a calculated one from the Materials Project"}, "values": {"net_doping_per_cm3": [1e+18, 1e+19, 1e+20, 1e+21], "seebeck_coefficient_microvolt_per_K": {"300 K": [562, 486, 291, 105], "600 K": [-99, 61, 338, 167], "900 K": [-86, -62, 172, 202]}, "seebeck_coefficient_with_scattering_by_density_of_states_microvolt_per_K": {"300 K": [-254, 431, 266, 85], "600 K": [-271, -288, 69, 133], "900 K": [-196, -202, -210, 118]}, "seebeck_coefficient_by_axis_microvolt_per_K": {"a": {"300 K": [422, 480, 288, 116], "600 K": [-212, -106, 334, 195], "900 K": [-161, -148, 69, 231]}, "c": {"300 K": [637, 489, 292, 100], "600 K": [100, 260, 341, 152], "900 K": [65, 96, 271, 183]}}, "conductivity_over_relaxation_time_1e18_per_ohm_m_s": {"300 K": [0.042, 0.37, 3.7, 35], "600 K": [1.1, 1.0, 3.4, 31], "900 K": [4.9, 4.7, 4.8, 28]}, "conductivity_over_relaxation_time_by_axis_1e18_per_ohm_m_s": {"a": {"300 K": [0.022, 0.17, 1.7, 16], "600 K": [1.1, 0.84, 1.7, 16], "900 K": [4.9, 4.5, 3.5, 17]}, "c": {"300 K": [0.082, 0.77, 7.6, 73], "600 K": [1.2, 1.4, 6.7, 61], "900 K": [4.9, 4.9, 7.3, 51]}}, "undoped_seebeck_coefficient_microvolt_per_K": {"300 K": -218, "600 K": -114, "900 K": -88}, "undoped_seebeck_coefficient_with_scattering_by_density_of_states_microvolt_per_K": {"300 K": -503, "600 K": -268, "900 K": -195}, "undoped_seebeck_coefficient_by_axis_microvolt_per_K": {"a": {"300 K": -398, "600 K": -219, "900 K": -162}, "c": {"300 K": 94, "600 K": 79, "900 K": 61}}, "undoped_conductivity_over_relaxation_time_1e18_per_ohm_m_s": {"300 K": 0.027, "600 K": 1.2, "900 K": 4.9}, "undoped_conductivity_over_relaxation_time_by_axis_1e18_per_ohm_m_s": {"a": {"300 K": 0.026, "600 K": 1.1, "900 K": 4.9}, "c": {"300 K": 0.03, "600 K": 1.2, "900 K": 4.9}}, "undoped_carriers_of_each_sign_per_cm3": {"300 K": 1.8e+17, "600 K": 8.6e+18, "900 K": 3.9e+19}, "fermi_level_below_the_valence_band_top_eV": {"300 K": [-0.14, -0.09, -0.02, 0.07], "600 K": [-0.23, -0.2, -0.1, 0.04], "900 K": [-0.27, -0.26, -0.19, 0.0]}, "conductivity_mass_in_electron_masses": {"300 K": [0.76, 0.76, 0.77, 0.81], "600 K": [0.85, 0.85, 0.85, 0.9], "900 K": [0.96, 0.96, 0.96, 1.0]}, "seebeck_mass_in_electron_masses": {"300 K": [4.4, 4.4, 4.4, 3.8], "600 K": [3.8, 3.8, 3.8, 3.6], "900 K": [3.5, 3.5, 3.5, 3.4]}, "highest_power_factor_over_relaxation_time_1e10_W_per_m_K2_s": {"300 K": 45, "600 K": 87, "900 K": 120}, "doping_at_that_power_factor_per_cm3": {"300 K": 4e+20, "600 K": 1e+21, "900 K": 1e+21}, "seebeck_coefficient_at_that_power_factor_microvolt_per_K": {"300 K": 166, "600 K": 167, "900 K": 202}, "gap_of_these_bands_eV": 0.3}, "ground_state": {"method": "r²SCAN+rVV10", "program": "dft", "energy_above_hull_meV_per_atom": 20, "magnetic_order": "none"}, "notes_on_the_results": {"notes": ["The undoped crystal's own electrons and holes change the coefficient by 10 μV/K or more up to 10¹⁸ per cm³ at 300 K, up to 10²⁰ at 600 K and up to 10²⁰ at 900 K, and the second set's often at heavier doping and lower temperature too. Those values, of which some even have their sign reversed, hang on the gap, and on giving electrons and holes the same relaxation time. r²SCAN usually makes a gap too narrow. HSE06 gives these bands a gap of 0.60 eV.", "The bands have a gap of 0.30 eV, against a gap of 0.30 eV without spin–orbit coupling.", "Within 0.3 eV of their top, the valence bands have maxima at a point near k = (0.13, 0.13, 0) (6 valleys), at Γ (one valley, 0.10 eV lower), at a point near k = (0, 0.11, 0.35) (6 valleys, 0.16 eV lower) and at A (one valley, 0.23 eV lower). Here k is in the reciprocal axes of the conventional cell. Valleys with a barrier of under 15 meV between them count as one. Where two bands cross, the interpolation can make the crossing look like a valley.", "The sums count the calculated bands' states within 1.2 eV of the band edges, with BoltzTraP2's limit on the Fermi function's argument (fd._FD_XMAX) set to 60. For the second set, our script finds the mean squared velocity at each energy in bins of 0.005 meV, on up to eight randomly shifted k-meshes.", "BoltzTraP2 interpolated the bands from 1,365 k-points that symmetry leaves distinct, and misses further points near the edges by about 1 meV. The crystal's lattice planes lie up to 9.5 Å apart, so each k-point near a band edge was put on a line of 16 across the zone, at right angles to those planes. As a check, the sums were repeated with lines of half as many, and with a Fourier series that is smoother from one line to the next, and on a coarser mesh of the interpolated bands, each time with other random shifts. That changes the given tables of Seebeck coefficients and conductivities by 1% or less, with a coefficient's size taken as at least 86 μV/K and at most 500.", "The highest power factor is sought among the dopings of 10¹⁷ to 10²¹ per cm³ that give the coefficient the carriers' own sign, and leave the Fermi level within 0.5 eV of the gap. At 600 and 900 K it is still rising at one of those limits.", "The remaining notes are on the crystal's structure and ground state.", "The crystal lies 20 meV per atom above another structure of this formula, one built by analogy with a form of In₂S₃, in space group I4_1/amd.", "In r²SCAN+rVV10, a gap as narrow as this crystal's is often half the real one, or less."]}, "run_times": {"this_property": ["r²SCAN single point, 2 runs (5 atoms): 3 s (72 k-points) and 7 s (400 k-points) on 4 vCPUs (Intel Xeon).", "r²SCAN single point with band energies, 3 runs (5 atoms, 243 k-points): from 5 s (bands at 31 k-points) to 12 s (bands at 140 k-points) on 4 vCPUs (Intel Xeon), summing to 24 s.", "r²SCAN+SOC single point with band energies, 3 runs (5 atoms, 144 k-points): from 22 s (bands at 50 k-points) to 47 s (bands at 199 k-points) on 16 vCPUs (AMD EPYC), summing to 1.8 min.", "r²SCAN+SOC single point with band energies, 4 runs (5 atoms, 144 k-points): from 4.4 min (bands at 227 k-points) to 7.5 min (bands at 228 k-points) on 4 vCPUs (Intel Xeon), summing to 23 min.", "BoltzTraP2, band interpolation and Boltzmann transport, 4 runs (5 atoms, 8 bands): from 17 s to 37 s (both of those: 1,365 irreducible k-points) on 4 vCPUs (AMD EPYC), summing to 97 s.", "BoltzTraP2, band interpolation and search for valleys (5 atoms, 8 bands, 462 irreducible k-points): 6 s on 4 vCPUs (AMD EPYC).", "Together these used 2.1 vCPU-hours."]}}